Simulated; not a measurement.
{"formula": "LaMn2GeP", "space_group": "I4mm", "property": "plasma frequency and Fermi velocity", "method": {"name": "r²SCAN", "program": "The DFT code and BoltzTraP2 26.3.1", "known_error": "In our tests on 28 metals, its plasma frequencies missed the measured ones by 13% in the median and were mostly too high, most of all in the magnets Fe and FeSn, at 1.7 and 2.6 times the measured."}, "notes": ["BoltzTraP2 interpolated the bands from 115 irreducible k-points. The sums over the Fermi surface are at 300 K, without spin–orbit coupling. The plasma frequency is Drude's, unscreened. All electrons are taken to have one mean free path λ, which isn't calculated. Correlations that make electrons heavier are left out.", "These are the figures of the magnetic order that is given, and can change much with that order.", "The remaining notes are on the crystal's structure and ground state.", "r²SCAN can give a metal moments that are too large, or that the real one lacks, and can choose the wrong order.", "r²SCAN's large moments on Mn made several metals' volumes over 5% too large in our tests."], "values": {"plasma_frequency_eV": 1.94, "rms_fermi_velocity_1e5_m_per_s": 2.62, "resistivity_times_mean_free_path_1e-16_ohm_m2": 36.5, "lowest_plasma_frequency_eV": 1.73, "highest_plasma_frequency_eV": 2.29, "resistivity_times_mean_free_path_along_best_axis_1e-16_ohm_m2": 28.3, "resistivity_times_mean_free_path_along_worst_axis_1e-16_ohm_m2": 42.6}, "structure": {"cell": {"a": 4.088, "c": 11.198}, "sites": [["La", "2a", 0, 0, 0], ["Mn", "4b", 0, 0.5, 0.2453], ["Ge", "2a", 0, 0, 0.3758], ["P", "2a", 0, 0, 0.6254]], "relaxed_in": "r²SCAN", "starting_structure": "a calculated one from the Open Quantum Materials Database"}, "ground_state": {"method": "r²SCAN", "program": "dft", "energy_above_hull_meV_per_atom": 36, "magnetic_order": "antiferromagnetic"}, "notes_on_the_results": {"notes": ["The plasma frequency is 1.73 eV in the ab plane and 2.29 along c, with a root mean square of 1.94. On their own k-mesh, these sums have 0.39 states per eV and atom at the Fermi level.", "The resistivity times λ is 42.6 × 10⁻¹⁶ Ω m² in the ab plane and 28.3 along c, with a harmonic mean of 36.5."]}, "run_times": {"this_property": ["r²SCAN single point with band energies, 3 runs (10 atoms, 432 k-points, spin-polarised): from 16 s (bands at 50 k-points) to 55 s (bands at 320 k-points) on 16 vCPUs (AMD EPYC), summing to 90 s.", "BoltzTraP2, band interpolation and Boltzmann transport, 2 runs (10 atoms, 10 bands): 3 s (50 irreducible k-points) and 3 s (115 irreducible k-points) on 4 vCPUs (Intel Xeon).", "Together these used 24 vCPU-minutes."]}}